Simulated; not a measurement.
{"step": "Ti(CH3)Cl3* → Ti(CH3)Cl2* + Cl*", "covered_by": "C2H5*, 9 in the cell, or 6.6 a nm²", "face": "γ-TiAl(110)", "about": "Part of a network of reactions for the thermal atomic layer deposition of TiAl on itself. The slab was cut from the crystal at rev-vdW-DF2's lattice (a = 2.808, c = 4.064 Å), and is 8.4 Å thick, with its lowest 57% of atoms held and Al outermost. Its indices are those of the usual four-atom cell, whose a is √2 times that one. In rev-vdW-DF2 it had the lowest surface energy, by only 1 to 3%, of 8 endings of 5 low-index faces that aren't polar, each in its smallest cell, at chemical potentials midway between those of the film's equilibria with its two neighbouring solids. In rev-vdW-DF2's tests of this slab with Cl, CO and an adatom, a finer k-mesh than the energies' moved an energy of adsorption by up to 0.02 eV (1.3%), a wider cell (where the site was the same) by 0.02 eV (1.4%), and more held layers by 0.09 eV (6.0%), where the percentages are of those energies' mean size. The film is taken to be this form of the crystal, though it may grow in another, or be amorphous. The clean slab has no moment in rev-vdW-DF2, but r²SCAN+rVV10 has a magnetic state that is 5 meV an atom lower, which isn't used.", "method": "Plane-wave PAW DFT in our DFT code. rev-vdW-DF2 made the structures and vibrations, from starts that learned potentials proposed, and r²SCAN+rVV10, optB88-vdW and RPBE are single points on those structures. optB88-vdW is close kin to rev-vdW-DF2, so their agreement shows little. RPBE has no dispersion, so it binds large fragments too weakly, to the slab and to each other. A star marks what is adsorbed. Energies are electronic, with no zero-point energy unless they say so. PET-MAD ran with D3 dispersion. The slab is Al48Ti36, with its lowest 48 atoms held, in a cell of 1.37 nm² by 27.5 Å, with a dipole correction. Its k-mesh is 2×2 shifted for structures and 3×3 for energies, which are extrapolated from a Gaussian smearing of 0.2 eV. Each energy had a search for lower electronic states. rev-vdW-DF2's also tested for a magnet, and the other methods have spin only where it found one. In a bond or a structure the slab's atoms are marked (s) and the layer's (l), and z is from the slab's highest atom under the layer alone. Atoms count as bonded within 1.22 times the sum of their covalent radii plus 0.1 Å, and hollows of different stacking aren't told apart. Wavenumbers are with the slab held still, so by the reduced mass the stretch of a bond to one of its atoms is too low, by up to about half where that atom is much the lighter. The layer is held still too, so the stretch of a heavy atom's bond to one of its light atoms can be several times too low. The layer's copies are spectators, and whatever the equation names is added to them. Every structure has that same count, which stay whole on the slab but are arranged anew, and its energy is taken against the layer alone, as its own search arranged it, which needn't be the lowest way. What is added can squeeze the spectators into the rest of a small cell, which can cost more than on a wide face at this coverage. Only a metal atom that is added, bare or in a complex, may bond to spectators, and not if one of its ligands is their like. Any other bond to one counts as another species, and so as another step. Whether such a layer would form, or last at a process's temperature, isn't tested here. Each reactant and product is at its lowest found, in a cell of its own with the whole layer. But Ti(CH3)Cl3* was sought by landing the free molecule, so a lower form may lie behind a barrier. A path may pass through such a form, and the values still count from the given one.", "the_layer_alone_in_rev-vdW-DF2": {"copies_by_their_bonds": {"C to 1 Al": 7, "C to 1 Al and 2 Ti; H to 1 Ti (×2)": 2}, "it_rebuilds_the_face": "It moves atoms of the slab by up to about 1.4 Å."}, "search": "The learned potential PET-MAD began 18 scans and 40 guesses with the bonds half made, tried tops in 64 further arrangements of the spectators, and refined the lowest. Another search began from a low pose of Ti(CH3)Cl3* that DFT had relaxed. DFT tried only the lowest few paths, and a lower one may exist. Moves between sites, of the spectators too, are taken to be faster than the step.", "known_errors": ["Against 15 barriers of small molecules on Ru, Rh, Ir and NiAl, derived from measurements (three are those of functionals that match molecular beams, one of them RPBE), the mean absolute error was 0.41 eV (46% of the mean size) in rev-vdW-DF2, 0.50 (55%) in r²SCAN+rVV10, 0.35 (39%) in optB88-vdW and 0.16 (18%) in RPBE. On average rev-vdW-DF2 put the 7 from the gas 0.56 eV (77%) too low, the 5 splittings on the surface 0.29 eV (31%) too low and the 3 recombinations 0.28 eV (22%) too high. In rev-vdW-DF2, 29 differences between them of over 0.2 eV (0.87 on average) were 58% off, and 86% had the right sign. So rev-vdW-DF2 missed our pass mark (0.2 eV and 25%, with differences under 50% off and 85% right in sign). RPBE met it. Trends between faces are barely tested. No measured case had a halogen, a precursor or a large ligand, or was on Mo or a silicide.", "In all 26 whole reactions that were checked against tabulated enthalpies (of metal halides, carbonyls and RuO₄), all four methods put the way from the gaseous precursor to the film too far uphill, by a mean 1.6 to 1.9 eV a molecule (47% to 57% of the mean size). Their spread doesn't show this error, and how it's shared among the steps is unknown.", "That check is of clean faces. Among spectators only two values were checked, water's binding among O on Ru and CO's barrier to burning among O on Rh (with 0.44 of a layer, against the measured 0.5), and the mean absolute error was 0.18 eV (20% of the mean size) in rev-vdW-DF2, 0.33 (37%) in r²SCAN+rVV10, 0.18 (21%) in optB88-vdW and 0.27 (30%) in RPBE. These are too few for a pass.", "A lower arrangement may exist. A fragment that is no step's reactant has seldom had such a start.", "Of 161 random states and tops on covered faces, a search twice as long from another seed found one lower by over 0.1 eV for 29 (18%), by 1.12 eV at most, and only a higher one for 25. It found one for 1 of the 2 that had none.", "In 14 random cases with no spin in the narrower cells, VASP's r²SCAN+rVV10 gave the saddles' heights over their two ends within 0.008 eV of this program's on average (1.0% of their mean size), and 0.04 eV at worst."], "outcome": "On the lowest proposed path DFT found no saddle, and its start relaxed straight to the products. The top is no stationary point: DFT relaxed it with its reacting coordinates held where PET-MAD's path was highest, and with springs on any other bond within the adsorbate that was about to part.", "top_above_the_reactants_eV": {"covered": {"rev-vdW-DF2": 1.65, "r²SCAN+rVV10": 1.53, "optB88-vdW": 1.83, "RPBE": 3.57, "range": "2.04 eV, 95% of their mean size (0.30 eV without RPBE)"}, "clean": {"rev-vdW-DF2": 0.55, "r²SCAN+rVV10": 0.61, "optB88-vdW": 0.54, "RPBE": 0.42}}, "top_above_the_free_molecule_eV": {"covered": {"rev-vdW-DF2": 1.18, "r²SCAN+rVV10": 1.05, "optB88-vdW": 1.18, "RPBE": 3.84, "range": "2.79 eV, 154% of their mean size (0.13 eV without RPBE)", "signs": "agree"}, "clean": {"rev-vdW-DF2": -1.81, "r²SCAN+rVV10": -1.89, "optB88-vdW": -1.84, "RPBE": -0.71}}, "rates": {"about": "By transition-state theory, at kT/h over the highest in free energy of the top and the two sides, with no tunnelling, diffusion or count of equivalent paths. Where two fragments meet, a constant is per site, and is to be multiplied by both coverages. The adsorbate's atoms vibrate harmonically on a rigid slab, with imaginary modes and those under 50 cm⁻¹ raised to that, which understates the entropy of what is loosely bound. They leave out the layer's own vibrations and the entropy of its arrangements. The products apart have no energy here, so no rise to them is counted.", "°C": [200, 300, 400], "forward": {"rev-vdW-DF2_zero_point_change_to_the_top_eV": 0.06, "rev-vdW-DF2_prefactor_over_the_top_at_300_°C_per_s": "2.3e+09", "log10_rate_constant_per_s": {"rev-vdW-DF2": [-8.7, -5.6, -3.4], "r²SCAN+rVV10": [-7.4, -4.6, -2.6], "optB88-vdW": [-10.7, -7.3, -4.8], "RPBE": [-29.2, -22.5, -17.9], "range": [21.8, 17.9, 15.3], "range_without_RPBE": [3.3, 2.7, 2.2]}}, "from_the_gas": {"about": "Of an ideal gas that is trapped at every collision, and then either leaves or takes this step, on 15 sites a nm². It assumes a free way to where the path begins, which may be a ready hole in the layer, so the real chance may be orders of magnitude lower.", "collisions_per_site_and_s_at_10_Pa": [6200.0, 5600.0, 5200.0], "log10_chance_per_collision_if_the_way_in_is_free": {"rev-vdW-DF2": [-20.6, -18.2, -16.4], "r²SCAN+rVV10": [-19.2, -17.0, -15.5], "optB88-vdW": [-20.6, -18.2, -16.5], "RPBE": [-48.9, -41.6, -36.4], "range": [29.7, 24.6, 20.9], "range_without_RPBE": [1.4, 1.2, 1.0]}}}, "in_rev-vdW-DF2": {"apart": {"Ti(CH3)Cl3*": "it lies clear of the slab"}, "along_the_path": {"top": {"eV_against_the_top_on_the_structures_mesh": 0.0, "parting_Ti1–Cl6_Å": 2.85, "bonded": "Ti to 3 Al and 1 Ti; Cl to 1 Al and 2 Ti; Cl to 1 Al (×2); Ti to a spectator's C"}, "after": {"eV_against_the_top_on_the_structures_mesh": -0.12, "parting_Ti1–Cl6_Å": 3.49, "bonded": "Ti to 3 Al and 1 Ti; Cl to 1 Al and 2 Ti; Cl to 1 Al (×2); Ti to a spectator's C"}}, "at_the_top": {"bonds_to_the_slab_Å": {"Ti1–Al(s)": [2.71, 2.91, 3.06], "Ti1–Ti(s)": [3.17], "Cl6–Ti(s)": [2.5, 2.88], "Cl6–Al(s)": [2.61], "Cl7–Al(s)": [2.22], "Cl8–Al(s)": [2.28]}, "own_bonds_Å": {"Ti1–C2": 2.23, "C2–H3": 1.1, "C2–H4": 1.1, "C2–H5": 1.1, "Ti1–Cl6": 2.85, "Ti1–Cl7": 2.49, "Ti1–Cl8": 2.39}, "bader_charge_e": -1.29, "bader_charges_e": {"Ti1": 1.49, "C2": -0.35, "H3": -0.02, "H4": -0.04, "H5": -0.03, "Cl6": -0.81, "Cl7": -0.77, "Cl8": -0.76}, "work_function_eV": {"the_layer_alone": 4.17, "with_it": 4.34}, "wavenumbers_cm-1": "73 106 118 128 147 161 182 204 217 226 245 294 307 328 338 414 596 677 1133 1400 1416 2925 3006 3021", "to_the_nearest_spectators_Å": ["Ti1–C(l) 2.31", "Cl8–H(l) 2.49", "Cl6–H(l) 2.51"], "structure_Å": "Ti1 0.00 0.00 1.08; C2 -0.08 -0.25 3.29; H3 -0.85 0.42 3.69; H4 0.87 -0.02 3.80; H5 -0.38 -1.28 3.56; Cl6 -0.12 -2.73 0.27; Cl7 0.56 2.24 2.02; Cl8 -2.28 -0.55 1.52; Ti(s) -0.25 0.92 -1.95; Al(s) 2.00 -0.36 -0.71; Al(s) -2.42 -0.37 -0.74; Al(s) 0.69 2.54 -0.17; Ti(s) -0.22 -4.51 -2.00; Ti(s) -0.20 -1.73 -2.02; Al(s) 2.21 -3.16 -0.82; C(l) 2.20 -0.60 1.45; H(l) -2.95 1.29 3.07; H(l) 0.37 -5.18 -0.02"}}, "notes": ["Ti(CH3)Cl3* is bound differently on the clean face (Ti to 4 Al and 1 Ti; C to 1 Al; Cl to 1 Al (×3)), so the two faces' values are of unlike states.", "In RPBE the reactant lies above the free molecule at this structure, so barriers and rates from that state mean little there."], "doubts": ["Some of these results are doubtful; see the notes after them."], "notes_on_the_results": {"doubts": ["Ti(CH3)Cl3*, with the layer, moves an atom of the slab by about 1.37 Å, so it doesn't simply lie on the face as that was cut.", "In rev-vdW-DF2 1 of 5 starts of Ti(CH3)Cl3* didn't stay as they were. The lowest of those became Ti(CH3)Cl2* + Cl*, 1.53 eV above the given state, which may be short-lived.", "The top, with the layer, moves an atom of the slab by about 1.34 Å, so it doesn't simply lie on the face as that was cut."]}, "run_times": ["a search for a fragment's layers with the learned potential PET-MAD (182 atoms): 8,131 s on 16 vCPUs (AMD EPYC).", "anneals by molecular dynamics, and relaxations with a learned potential, and not DFT (147 atoms): 135 s on one shared H100.", "relaxations with a learned potential, and not DFT (147 atoms): 2 s on one shared H100.", "rev-vdW-DF2 relaxation of a slab in our DFT code, 5 runs (147 atoms): 289 to 1,158 s each on 16 vCPUs (AMD EPYC, Intel Xeon).", "rev-vdW-DF2 single point on a slab in our DFT code, with a search for lower electronic states, 3 runs (147 to 155 atoms): 41 to 637 s each on 16 vCPUs (AMD EPYC, Intel Xeon).", "a search for a fragment's poses with the learned potential PET-MAD (92 atoms): 930 s on 16 vCPUs (AMD EPYC).", "a search for a step's saddles with the learned potential PET-MAD, 3 runs (92 to 155 atoms): 827 to 4,401 s each on 16 vCPUs (AMD EPYC, Intel Xeon).", "a search for a fragment's poses among spectators with the learned potential PET-MAD (155 atoms): 4,380 s on 16 vCPUs (AMD EPYC).", "rev-vdW-DF2 search for a saddle and its ends in our DFT code, with the learned potential PET-MAD choosing the steps, 2 runs (155 atoms): 795 to 21,245 s each on 16 vCPUs (Intel Xeon).", "r²SCAN+rVV10 single point on a slab in our DFT code, with a search for lower electronic states, 2 runs (147 to 155 atoms): 240 to 467 s each on 16 vCPUs (AMD EPYC, Intel Xeon).", "optB88-vdW single point on a slab in our DFT code, with a search for lower electronic states, 2 runs (147 to 155 atoms): 72 to 1,061 s each on 16 vCPUs (AMD EPYC, Intel Xeon).", "RPBE single point on a slab in our DFT code, with a search for lower electronic states, 2 runs (147 to 155 atoms): 62 to 66 s each on 16 vCPUs (AMD EPYC, Intel Xeon).", "rev-vdW-DF2 force constants of an adsorbate by finite differences in our DFT code, 2 runs (155 atoms): 607 to 1,262 s each on 16 vCPUs (Intel Xeon)."]}